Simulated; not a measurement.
{"formula": "Nb3Ni5Sb5", "space_group": "C2", "property": "effective masses", "method": {"name": "r²SCAN without spin–orbit coupling or phonons, as the bare bands' conductivity masses, averaged over each edge's carriers at 300 K", "program": "The DFT code and BoltzTraP2 26.3.1", "known_error": "We have no test on the edges of a gap that may lie between d levels, whose masses depend strongly on the functional."}, "notes": ["A carrier's mass is the harmonic mean over directions.", "The distance to the next band is the least at one k-point, among the states within 0.1 eV of the edge.", "Coordinates of k are in the reciprocal axes of the conventional cell."], "caution": "The crystal's structure or ground state is in some doubt; see the notes after the results.", "values": {"electron_mass_mₑ": 1.0, "electron_masses_by_direction_mₑ": {"at 14° from the normal to the bc plane": 0.64, "along b": 0.86, "at 14° from c": 5.4}, "electron_density_of_states_mass_mₑ": 2.5, "effective_density_of_conduction_states_at_300_K_per_cm3": 9.8e+19, "conduction_bottom_at": "near k = (0.45, 0, 0.16)", "distance_to_the_next_conduction_band_eV": 0.06, "hole_mass_mₑ": 1.3, "hole_masses_by_direction_mₑ": {"along b": 0.74, "at 14° from the normal to the bc plane": 1.3, "at 14° from c": 6.6}, "hole_density_of_states_mass_mₑ": 2.4, "effective_density_of_valence_states_at_300_K_per_cm3": 9.3e+19, "valence_top_at": "zone-boundary point k = (0.5, 0.5, −0.5)", "distance_to_the_next_valence_band_eV": 0.25}, "structure": {"cell": {"a": 13.039, "b": 5.946, "c": 9.236, "beta": 134.72}, "sites": [["Nb", "2a", 0, 0, 0], ["Nb", "4c", 0.1007, 0.5076, 0.7979], ["Ni", "2b", 0, 0.2898, 0.5], ["Ni", "4c", 0.0833, 0.7581, 0.2804], ["Ni", "4c", 0.1939, 0.2419, 0.0853], ["Sb", "2a", 0, 0.4993, 0], ["Sb", "4c", 0.0975, 0.008, 0.7755], ["Sb", "4c", 0.2077, 0.5118, 0.5928]], "relaxed_in": "r²SCAN", "starting_structure": "a calculated one from the Open Quantum Materials Database"}, "ground_state": {"method": "r²SCAN", "program": "dft", "energy_above_hull_meV_per_atom": 0, "magnetic_order": "none"}, "notes_on_the_results": {"notes": ["The remaining notes are on the crystal's structure and ground state.", "Without spin–orbit coupling, a narrow gap in r²SCAN of a compound of Sb, Te, Hg or Tl can be too wide as well as too narrow."]}, "run_times": {"this_property": ["r²SCAN single point with band energies, 5 runs (13 atoms, 96 k-points): from 15 s (bands at 72 k-points) to 61 s (bands at 320 k-points) on 16 vCPUs (AMD EPYC), summing to 3.5 min.", "r²SCAN single point with band energies (13 atoms, 96 k-points, bands at 1 k-point): 30 s on 4 vCPUs (AMD EPYC).", "BoltzTraP2, band interpolation and Boltzmann transport (13 atoms, 6 bands, 577 irreducible k-points): 7 s on 4 vCPUs (AMD EPYC).", "Together these used 58 vCPU-minutes."]}}